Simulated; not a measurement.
{"subject": "Diffusion of one Na adatom on Rh(110)", "series": ["Adatoms on Rh(110), in which the adatom changes", "Na adatoms on metals' fcc (110) faces, in which the substrate's metal changes"], "substrate": "The cell has Rh₈₄ and one adatom, in 10.69 × 11.34 Å at 90°, and is 23.5 Å high. It was cut from the fcc crystal (a = 3.780 Å in PBEsol), with close-packed rows along x, and its lowest 36 atoms are held. The clean slab was relaxed in each semilocal method, also from one random shake, which found nothing lower by over 0.02 eV. No other reconstruction was tried, whatever the real face does.", "method": {"PBEsol": "Plane-wave PAW in the DFT code, with a cutoff of 420 eV (the middle of a smooth one), 3 × 3 k-points centred on Γ, Gaussian smearing of 0.15 eV extrapolated to zero, and a dipole correction. Sites and saddles were run without spin, unless a test of each found a lower magnetic state. Each site and saddle is converged to 0.03 eV/Å on DFT's own forces, and each saddle's DFT curvature along its path is negative or nearly zero, unless a doubt says otherwise. Forces had an SCF tolerance of 1e-6 eV an atom, which is looser than the default. Each energy had the default, and the program's search for lower electronic states. In a magnetic slab that search keeps the order of the slab's moments.", "r²SCAN+rVV10": "Converged in the same way at its own lattice constant (+0.2%), with a cutoff of 450 eV. Its points began at PBEsol's, and it had no search of its own for other sites or paths.", "RPBE": "Converged in the same way at its own lattice constant (+1.9%), with a cutoff of 420 eV. Its points began at PBEsol's, and it had no search of its own for other sites or paths.", "search": "The learned potential PET-MAD-S v1.6.0, corrected to this case's 11 PBEsol points, proposed the structures. From 7 unlike places it found 1 site and traced 2 paths between sites, and 2 exchanges with one surface atom, of which DFT followed the lowest if it came within about 0.6 eV of the hops. Every energy here is DFT's, but which sites a saddle joins, and the stability of each point in other directions, rest on that corrected potential. An exchange that DFT didn't follow can still end far below the adatom's lowest site.", "left_out": "The energies have no zero-point or thermal part, and no spin–orbit coupling. The cell is neutral, and the surface has no defects but those named."}, "known_errors": ["Against 87 measured barriers on flat faces, mostly of metals, r²SCAN+rVV10's median error is 26% (0.08 eV), more often too high than too low, which misses our mark of 20%. Between cases that share an adatom or a substrate and differ by over 0.1 eV, it has the right order in 169 of 186 pairs, with a mean error of 47% of the mean difference. The measurements have errors too, and those of different laboratories sometimes differ severalfold. On the 67 that all three have, the median errors are 25% in r²SCAN+rVV10, 26% in PBEsol and 19% in RPBE.", "Against 26 measured adsorption energies of metal atoms, nearly all on metals, r²SCAN+rVV10's median error is 26% (0.53 eV; always guessing the measured median gives 15%), and it binds too strongly in 21. That misses our mark of 10%.", "A harder search from other starts, begun on another potential, was made for 24 random cases of this sort. It changed none of 31 barriers by over 0.03 eV, and 2 more had a value in only one of the searches. Rearranged structures are only met by chance, and it met one over 0.1 eV below the usual search's lowest in 1 of those cases. In one its lowest site was 1.6 eV (20%) higher.", "In 15 random cases on flat metals, two more layers with a finer k-mesh and more vacuum changed barriers by a mean of 0.01 eV (2% of their mean size) and at most 0.03 eV, and adsorption energies by a mean of 0.04 eV (1% or less of their mean size) and at most 0.14 eV. In 1 case the larger cell gave no barrier. In one more the two cells' lowest sites were unlike structures, 2.8 eV apart.", "In 11 random cases on flat metals, a wider cell changed barriers by a mean of 0.01 eV (3% of their mean size) and at most 0.07 eV, and adsorption energies by a mean of 0.04 eV (1% of their mean size) and at most 0.11 eV. In one more the two cells' lowest sites were unlike structures, 1.1 eV apart."], "meanings": "An adsorption energy is from the clean slab and the free atom, and is negative where the atom binds. A barrier for hopping is the highest saddle on the lowest route that was found from the adatom's lowest site to a copy of it, less that site's energy. A structure counts as rearranged, and not as a site, if an atom of the slab has left its place, or if the adatom lies over 2 Å below where it would touch the slab from above (by covalent radii).", "doubts": ["Some of these results are doubtful; see the notes after them."], "energies_eV": {"barrier for hopping, in the easiest direction": {"PBEsol": 0.102, "r²SCAN+rVV10": 0.087, "RPBE": 0.099}, "barrier for hopping, in any other direction": {"PBEsol": 0.446, "r²SCAN+rVV10": 0.424, "RPBE": 0.423}, "adsorption energy": {"PBEsol": -2.516, "r²SCAN+rVV10": -2.506, "RPBE": -2.117}}, "agreement_between_methods": ["The barrier for hopping spans 0.015 eV among these 3 methods, or 16% of their mean size.", "The adsorption energy spans 0.399 eV among these 3 methods, or 17% of their mean size.", "They agree on the sign of each energy that more than one of them gives."], "rates_per_second": {"about": "At 25, 100, 250 and 400 °C, for crossing one copy of that saddle from the site that its barrier counts from, by transition-state theory with no tunnelling or recrossing. Every method takes PBEsol's prefactors, which treat the adatom alone, on a held slab, as a quantum harmonic oscillator. The prefactors haven't been checked against measurements, and an error of 0.1 eV in a barrier changes a rate 49-fold at 25 °C and 5.6-fold at 400 °C.", "hopping, in the easiest direction": {"prefactor": "1.8e12, 1.8e12, 1.8e12, 1.8e12 (from vibrations of 2.0, 3.5 and 4.9 THz at the site, and 3.9 and 4.9 THz across the saddle)", "note": "The barrier is under 3 kT from 100 °C in r²SCAN+rVV10, and from 250 °C in PBEsol and RPBE. The motion is then no longer by separate hops, and the rate is only a scale.", "PBEsol": "3.3e10, 7.4e10, 1.8e11, 3.0e11", "r²SCAN+rVV10": "5.9e10, 1.2e11, 2.5e11, 3.9e11", "RPBE": "3.7e10, 8.1e10, 2.0e11, 3.2e11", "fastest_over_slowest": "1.8, 1.6, 1.4, 1.3"}, "hopping, in any other direction": {"prefactor": "2.9e12, 2.9e12, 2.9e12, 2.9e12 (from vibrations of 2.0, 3.5 and 4.9 THz at the site, and 2.2 and 5.5 THz across the saddle)", "PBEsol": "8.3e4, 2.7e6, 1.4e8, 1.3e9", "r²SCAN+rVV10": "2.0e5, 5.4e6, 2.4e8, 1.9e9", "RPBE": "2.0e5, 5.6e6, 2.4e8, 2.0e9", "fastest_over_slowest": "2.4, 2, 1.7, 1.5"}}, "routes_in_PBEsol": {"barrier for hopping, in the easiest direction": "The route runs along the close-packed rows. On the corrected potential the route has 1 move, of 2.7 Å, and advances by (-2.7, 0.0) Å.", "barrier for hopping, in any other direction": "The route runs across the close-packed rows. On the corrected potential the route has 1 move, of 3.8 Å, and advances by (0.0, 3.8) Å."}, "sites_and_saddles_in_PBEsol": {"lowest site": {"place": "a hollow of the trough", "nearest_neighbours_A": "1 Rh at 3.04, 1 Rh at 3.05, 2 Rh at 3.06, 1 Rh at 3.14", "height_over_the_clean_slab's_outermost_atom_A": 1.96, "most_displaced_atom_of_the_slab": "Rh, by 0.02 Å", "adatom's_Bader_charge_e": 0.8, "adatom's_Hirshfeld_moment_muB": 0.0, "change_in_the_work_function_eV": -0.8, "atoms_around_the_adatom_A": "Na 0.00 0.00 0.00; Rh 1.33 -1.91 -1.96; Rh 1.33 1.91 -1.96; Rh -1.36 -1.91 -1.96; Rh -1.36 1.91 -1.96; Rh -0.02 0.00 -3.14; Rh 2.65 0.00 -3.14; Rh -2.68 0.00 -3.14"}, "saddle of the hop in the easiest direction": {"energy_over_the_lowest_site_eV": 0.102, "place": "a long bridge, in the trough", "nearest_neighbours_A": "1 Rh at 2.82, 1 Rh at 2.83", "height_over_the_clean_slab's_outermost_atom_A": 2.03, "most_displaced_atom_of_the_slab": "Rh, by 0.06 Å", "adatom's_Bader_charge_e": 0.81, "adatom's_Hirshfeld_moment_muB": 0.0, "change_in_the_work_function_eV": -0.87, "adatom's_rough_share_of_the_motion_along_the_path": 1.0, "atoms_around_the_adatom_A": "Na 0.00 0.00 0.00; Rh 0.00 -1.94 -2.05; Rh 0.00 1.95 -2.05; Rh -1.33 0.01 -3.20; Rh 1.33 0.01 -3.20; Rh -2.66 -1.89 -2.02; Rh 2.67 -1.89 -2.02; Rh -2.66 1.91 -2.02; Rh 2.67 1.91 -2.02"}, "saddle of the hop in another direction": {"energy_over_the_lowest_site_eV": 0.446, "place": "a short bridge, on a row", "nearest_neighbours_A": "2 Rh at 2.85", "height_over_the_clean_slab's_outermost_atom_A": 2.5, "most_displaced_atom_of_the_slab": "Rh, by 0.03 Å", "adatom's_Bader_charge_e": 0.8, "adatom's_Hirshfeld_moment_muB": 0.0, "change_in_the_work_function_eV": -1.23, "adatom's_rough_share_of_the_motion_along_the_path": 1.0, "atoms_around_the_adatom_A": "Na 0.00 0.00 0.00; Rh 1.35 0.00 -2.51; Rh -1.37 0.00 -2.51; Rh -0.01 -1.88 -3.69; Rh -0.01 1.88 -3.69; Rh 4.00 0.00 -2.49; Rh 1.33 -3.77 -2.49; Rh 1.33 3.78 -2.49; Rh -1.34 -3.77 -2.49; Rh -1.34 3.78 -2.49; Rh -4.02 0.00 -2.49"}}, "clean_surface": {"work_function_eV": {"PBEsol": 4.78, "r²SCAN+rVV10": 4.71, "RPBE": 4.5}, "top_layer's_d_band_centre_from_the_Fermi_level_eV": {"PBEsol": {"Rh": -1.75}}, "largest_Hirshfeld_moment_of_an_atom_muB": {"PBEsol": 0.0, "r²SCAN+rVV10": 0.97, "RPBE": 0.0}}, "free_atom": {"moment_muB": {"PBEsol": 1.0, "r²SCAN+rVV10": 1.0, "RPBE": 1.0}}, "notes_on_the_results": {"doubts": ["The clean slab is magnetic in r²SCAN+rVV10 (up to 0.97 μB on an atom), but not in PBEsol and RPBE. That magnetism may be an error of the functional, which its values then carry."]}, "run_times": ["r²SCAN+rVV10 relaxation of a bulk metal in the DFT code (1 atoms): 9 s on 8 vCPUs (AMD EPYC).", "r²SCAN+rVV10 relaxation of a clean slab (84 atoms): 2,043 s on 16 vCPUs (AMD EPYC).", "PBEsol relaxation of a bulk metal in the DFT code (1 atoms): 8 s on 8 vCPUs (AMD EPYC).", "PBEsol relaxation of a clean slab, 2 runs (84 atoms): 88 to 456 s each on 16 vCPUs (AMD EPYC).", "search for sites and paths on the learned potential PET-MAD-S v1.6.0 (85 atoms): 112 s on 8 vCPUs (Intel Xeon).", "PBEsol single points that steer the search in the DFT code, 2 runs (85 atoms): 14 to 19 s each on one H100.", "search for sites and paths on the learned potential PET-MAD-S v1.6.0, corrected to the DFT points so far, 2 runs (85 atoms): 169 to 280 s each on 8 vCPUs (AMD EPYC, Intel Xeon).", "PBEsol points that settle a minimum, and its search for lower states, in the DFT code (85 atoms): 34 s on one H100.", "PBEsol points that settle a saddle, and its search for lower states, in the DFT code, 2 runs (85 atoms): 35 to 51 s each on one H100.", "PBEsol single point of a clean slab, with the search for lower states, in the DFT code (84 atoms): 378 s on 16 vCPUs (AMD EPYC).", "PBEsol states of a free atom in the DFT code (1 atoms): 9 s on 8 vCPUs (AMD EPYC).", "PBEsol single points for the adatom's vibrations in the DFT code, 3 runs (85 atoms): 22 to 30 s each on one H100.", "r²SCAN+rVV10 single point of a clean slab, with the search for lower states, in the DFT code (84 atoms): 506 s on 16 vCPUs (AMD EPYC).", "r²SCAN+rVV10 states of a free atom in the DFT code (1 atoms): 26 s on 8 vCPUs (AMD EPYC).", "r²SCAN+rVV10 points that settle a minimum, and its search for lower states, in the DFT code (85 atoms): 46 s on one H100.", "r²SCAN+rVV10 points that settle a saddle, and its search for lower states, in the DFT code, 2 runs (85 atoms): 51 to 63 s each on one H100.", "RPBE relaxation of a bulk metal in the DFT code (1 atoms): 8 s on 8 vCPUs (AMD EPYC).", "RPBE relaxation of a clean slab, 2 runs (84 atoms): 84 to 387 s each on 16 vCPUs (AMD EPYC).", "RPBE single point of a clean slab, with the search for lower states, in the DFT code (84 atoms): 395 s on 16 vCPUs (AMD EPYC).", "RPBE states of a free atom in the DFT code (1 atoms): 10 s on 8 vCPUs (AMD EPYC).", "RPBE points that settle a minimum, and its search for lower states, in the DFT code (85 atoms): 47 s on one H100.", "RPBE points that settle a saddle, and its search for lower states, in the DFT code, 2 runs (85 atoms): 42 to 55 s each on one H100."]}